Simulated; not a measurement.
{"series": "Exchange of hydroxide, oxide or water for HF, to give M(VI) with 2 × fluoride, at a net charge of 0", "what_changes": "the element M", "about": "These values are gathered from the members' own records, and the series may have further members that aren't given here. A pair of members is compared in the methods that have both. The methods disagree on it if two put it in opposite orders, each by more than any stated margin, and it's otherwise too close to tell if one is within that margin. Signs are counted likewise. A percentage is null where the mean size is within the margin. Agreement between methods doesn't show that they're right.", "quantities": [{"quantity": "log₁₀ K of exchange, with no outer waters", "methods_and_checks": ["Single points in def2-TZVPD and SMD water, with any CCSD(T) in a local approximation (DLPNO) and near its basis limit, on B3LYP-D4's structures and vibrations of the lowest forms that a learned potential proposed, at 25 °C. Each species' form was chosen by ωB97M-V, allowing for outer waters, and so needn't be its lowest without them, or in another method. We found too few measured constants of this sort to check it. As a rough guide, this is the check of our binding constants. Against 553 binding constants that were measured, or follow from measured constants, ωB97M-V's values with no outer waters were 9.3 powers of ten off on average (185% of their mean size), with a mean error of +9.3.", {"for": ["Cr", "Mo", "W"], "about": "The local approximation can err more for a metal's oxo ions than for other species. On seven such reactions it was within 0.04 eV of canonical CCSD(T) for four, and off by 1.0, 2.2 and 2.3 powers of ten for the rest, the last being for HMnO₄'s pKa with no outer waters, which it puts at −2.0 against the canonical −4.3 (about 50% off)."}], "members": [{"member": "Cr", "note": "[CrO₂F(OH)] + HF ⇌ [CrO₂F₂] + H₂O. Its record lists a doubt.", "ωB97M-V": -1.8, "PBE0-D3(BJ)": -2.3, "r²SCAN-D4": -1.6, "LC-ωPBE-D3(BJ)": -1.0, "CCSD(T)": -2.4}, {"member": "Mo", "note": "[MoO₂F(OH)(H₂O)₂] + HF ⇌ [MoO₂F₂(H₂O)₂] + H₂O.", "ωB97M-V": 5.6, "PBE0-D3(BJ)": 5.0, "r²SCAN-D4": 5.7, "LC-ωPBE-D3(BJ)": 6.0, "CCSD(T)": 5.5}, {"member": "Ru", "note": "[RuO₂F(OH)(H₂O)] + HF ⇌ [RuO₂F₂(H₂O)] + H₂O.", "ωB97M-V": -0.5, "PBE0-D3(BJ)": -0.9, "r²SCAN-D4": -0.2, "LC-ωPBE-D3(BJ)": 0.1}, {"member": "W", "note": "[WO₂F(OH)(H₂O)₂] + HF ⇌ [WO₂F₂(H₂O)₂] + H₂O.", "ωB97M-V": 5.4, "PBE0-D3(BJ)": 4.9, "r²SCAN-D4": 5.7, "LC-ωPBE-D3(BJ)": 5.7, "CCSD(T)": 5.1}], "agreement": {"margin": 0.5, "all methods": {"on_each_member's_sign": {"agree": 3, "disagree": 0, "too_close_to_tell": 1}, "on_each_pair's_order": {"agree": 5, "disagree": 0, "too_close_to_tell": 1}}, "PBE0-D3(BJ) against ωB97M-V": {"on_each_member's_sign": {"agree": 3, "disagree": 0, "too_close_to_tell": 1}, "on_each_pair's_order": {"agree": 5, "disagree": 0, "too_close_to_tell": 1}, "mean_difference": -0.5, "mean_absolute_difference_as_percent_of_the_mean_size": 15.0, "mean_absolute_difference_in_changes_between_members_as_percent_of_their_mean_size": 2.1}, "r²SCAN-D4 against ωB97M-V": {"on_each_member's_sign": {"agree": 3, "disagree": 0, "too_close_to_tell": 1}, "on_each_pair's_order": {"agree": 5, "disagree": 0, "too_close_to_tell": 1}, "mean_difference": 0.225, "mean_absolute_difference_as_percent_of_the_mean_size": 6.8, "mean_absolute_difference_in_changes_between_members_as_percent_of_their_mean_size": 2.5}, "LC-ωPBE-D3(BJ) against ωB97M-V": {"on_each_member's_sign": {"agree": 3, "disagree": 0, "too_close_to_tell": 1}, "on_each_pair's_order": {"agree": 5, "disagree": 0, "too_close_to_tell": 1}, "mean_difference": 0.525, "mean_absolute_difference_as_percent_of_the_mean_size": 15.8, "mean_absolute_difference_in_changes_between_members_as_percent_of_their_mean_size": 6.0}, "CCSD(T) against ωB97M-V": {"on_each_member's_sign": {"agree": 3, "disagree": 0}, "on_each_pair's_order": {"agree": 2, "disagree": 0, "too_close_to_tell": 1}, "mean_difference": -0.333, "mean_absolute_difference_as_percent_of_the_mean_size": 7.8, "mean_absolute_difference_in_changes_between_members_as_percent_of_their_mean_size": 6.8}}}, {"quantity": "the product's shortest bond from the centre to that ligand, in Å", "methods_and_checks": ["B3LYP-D4 in C-PCM water, with no outer waters. Each species' form was chosen by ωB97M-V, allowing for outer waters, and so needn't be its lowest without them, or in another method."], "members": [{"member": "Cr", "note": "In [CrO₂F₂].", "B3LYP-D4": 1.721}, {"member": "Mo", "note": "In [MoO₂F₂(H₂O)₂].", "B3LYP-D4": 1.904}, {"member": "Ru", "note": "In [RuO₂F₂(H₂O)].", "B3LYP-D4": 1.877}, {"member": "W", "note": "In [WO₂F₂(H₂O)₂].", "B3LYP-D4": 1.911}]}, {"quantity": "log₁₀ K of exchange, with 12 outer waters", "methods_and_checks": ["Single points in def2-TZVPD and SMD water, with any CCSD(T) in a local approximation (DLPNO) and near its basis limit, on B3LYP-D4's structures and vibrations of the lowest forms that a learned potential proposed, at 25 °C. Any CCSD(T) has ωB97M-V's outer waters. All methods share their arrangements, which scatter by about 6 kJ/mol a solute, so small differences between members may be chance. We found too few measured constants of this sort to check it. As a rough guide, this is the check of our binding constants. Against 553 binding constants that were measured, or follow from measured constants, ωB97M-V's values with 12 outer waters were 2.5 powers of ten off on average (50% of their mean size), with a mean error of +1.8.", {"for": ["Mo", "W"], "about": "The local approximation can err more for a metal's oxo ions than for other species. On seven such reactions it was within 0.04 eV of canonical CCSD(T) for four, and off by 1.0, 2.2 and 2.3 powers of ten for the rest, the last being for HMnO₄'s pKa with no outer waters, which it puts at −2.0 against the canonical −4.3 (about 50% off)."}], "members": [{"member": "Mo", "note": "[MoO₂F(OH)(H₂O)₂] + HF ⇌ [MoO₂F₂(H₂O)₂] + H₂O.", "ωB97M-V": 2.3, "PBE0-D3(BJ)": 0.5, "r²SCAN-D4": 0.8, "CCSD(T)": 2.2}, {"member": "Ru", "note": "[RuO₂F(OH)(H₂O)] + HF ⇌ [RuO₂F₂(H₂O)₂].", "ωB97M-V": -0.7, "PBE0-D3(BJ)": -4.0, "r²SCAN-D4": -1.6}, {"member": "W", "note": "[WO₂F(OH)(H₂O)₂] + HF ⇌ [WO₂F₂(H₂O)₂] + H₂O.", "ωB97M-V": 4.1, "PBE0-D3(BJ)": 3.7, "r²SCAN-D4": 3.3, "CCSD(T)": 3.9}], "agreement": {"margin": 0.5, "all methods": {"on_each_member's_sign": {"agree": 2, "disagree": 0, "too_close_to_tell": 1}, "on_each_pair's_order": {"agree": 3, "disagree": 0}}, "PBE0-D3(BJ) against ωB97M-V": {"on_each_member's_sign": {"agree": 2, "disagree": 0, "too_close_to_tell": 1}, "on_each_pair's_order": {"agree": 3, "disagree": 0}, "mean_difference": -1.83, "mean_absolute_difference_as_percent_of_the_mean_size": 77.5, "mean_absolute_difference_in_changes_between_members_as_percent_of_their_mean_size": 60.4}, "r²SCAN-D4 against ωB97M-V": {"on_each_member's_sign": {"agree": 3, "disagree": 0}, "on_each_pair's_order": {"agree": 3, "disagree": 0}, "mean_difference": -1.07, "mean_absolute_difference_as_percent_of_the_mean_size": 45.1, "mean_absolute_difference_in_changes_between_members_as_percent_of_their_mean_size": 14.6}, "CCSD(T) against ωB97M-V": {"on_each_member's_sign": {"agree": 2, "disagree": 0}, "on_each_pair's_order": {"agree": 1, "disagree": 0}, "mean_difference": -0.15, "mean_absolute_difference_as_percent_of_the_mean_size": 4.7, "mean_absolute_difference_in_changes_between_members_as_percent_of_their_mean_size": 5.6}}}]}